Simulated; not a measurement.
{"what": "The least recoil energy that knocks SiH off a surface, as in sputtering and in the ion step of plasma atomic layer etching", "surface": "β-Si₃N₄(0001) with 6.0 Si–H and 6.0 NH per nm²", "kick": "It's given to the group SiH, led by its Si, along the outward normal.", "series": "Other records change the material, its ending, the modifier, its coverage, the kicked atoms or the angle.", "method": "Born–Oppenheimer molecular dynamics in plane-wave PAW DFT, with r²SCAN in VASP, a cutoff of 400 eV and no dipole correction. It has Γ alone, Gaussian smearing of 0.08 eV, whose free energy it follows, and the PAW files H, N and Si.", "search": "The kicked atoms are given one common velocity, and the rest start still, at 0 K. Velocity Verlet moves them on VASP's forces, with no thermostat and a time step that keeps each move under about 0.1 Å. As bonds stretch, the electrons are solved again from spin-polarised starts, and a lower state is taken. A trial near the threshold then goes back to about where that state became the lower. The energy that it still gains is added to the outward motion of the kicked atoms and their ligands. A trial ends once the leading atom has turned back, or has come clear, with whatever it carries, by 2.5 Å more than the covalent radii's sum and at least 4 Å, or by 0.8 Å less once it's over the whole slab and pulled by under 0.2 eV/Å. One that does neither in 1.6 ps or 700 steps, or that nears the slab's next image, counts as not leaving. One that is clear counts as leaving if it has energy to spare. That is its kinetic energy along the normal, less the binding that remains and the numerical drift of the total energy, of which a hot molecule, or one with atoms that weren't kicked, is charged only its rise's share. The binding comes from the slab and the fragment calculated apart, each neutral and as it stands. Kicks are tried until one that takes it off and one that doesn't lie within 6%. That assumes that a stronger kick never does less, which can fail where the atom runs into others or can take them with it. Where that seemed likely, a weaker kick was tried too.", "limits": "This is one site and one direction, and counts only the first flight. What leaves is taken to be neutral, and the electrons stay in their lowest state that was found. Their total spin is free to change, which a real flight may be too quick for, and would then cost more. There are no vibrations, which would spread the threshold, and no spin–orbit coupling, which would lower it for a heavy open-shell atom. It isn't the ion energy at which sputtering begins, since an ion passes on only part of its energy, and that has to be turned outwards.", "check_against_measurements": "Three thresholds in r²SCAN were checked against electron-beam damage. A threshold's largest part is the energy to free an atom, which was checked by 24 elements' cohesive energies, without zero-point or spin–orbit terms. In r²SCAN those are a mean of 0.36 eV (6%) off, and the differences between elements 0.51 eV (25%), of which 94% have the right sign. The three thresholds meet the marks that were set beforehand, and those differences miss theirs, of 20%. Neither check has a surface of this sort, so it's unchecked.", "slab": "H₃₆N₆₀Si₄₅, over 150 Å². The slab was cut from the bulk crystal, with five atomic planes. Its lowest layers are held at the bulk's places, and their cut bonds are capped with H. Its top was annealed with the learned potential PET-MAD-S 1.6, and r²SCAN+rVV10 then chose among several forms. The crystal's own narrow channels run straight through the slab, to its held back. Its lattice is r²SCAN+rVV10's, from our DFT code. Its free atoms were relaxed in r²SCAN in VASP, to a largest force of 0.03 eV/Å.", "threshold_in_r²SCAN": {"eV": 19.4, "between_eV": [18.86, 19.9], "found": "as the middle of those two kicks, to within 2.7%", "the_Si_leaves_just_above_it_as": "SiH₂(NH)"}, "the_kicked_atoms": {"about": "In r²SCAN, before the kick. Bonds are judged by distance, up to 1.25 times the covalent radii's sum, but none is counted between a compound's cations, and only one for an H on a non-metal. Bader's charges scatter by about 0.1 e between like atoms.", "kicked_mass_Da": 29.1, "depth_of_the_Si_under_the_highest_atom_Å": 1.16, "bonds_to_the_rest_Å": {"Si–N": [1.71, 1.73, 1.73]}, "bonds_within_the_group_Å": {"Si–H": [1.48]}, "Bader_charges_e": {"the_kicked_Si": 2.97, "the_whole_group": 2.3, "mean_of_the_atoms_that_hold_it": {"N": -2.2}}, "the_slab's_gap_on_these_k_points_eV": 4.6}, "frozen_removal_energy": {"about": "The energy to take the kicked atoms far away with every atom frozen, theirs and the slab's, as single points on the r²SCAN structure. The slab and the free atoms are each neutral, and each the lowest that a few starting spins led to. The other methods start from r²SCAN's electronic states, and only rVV10 has long-range dispersion. Nothing relaxes, so it's more than a desorption energy.", "eV": {"r²SCAN": 13.26, "r²SCAN+rVV10": 13.46, "PBEsol": 13.49, "RPBE": 12.06, "HSE06": 13.46}, "the_methods": "agree that it costs energy", "spread_eV": 1.43, "spread_%_of_r²SCAN's": 10.8, "moments_in_r²SCAN_μB": {"free SiH": 1, "the slab that is left": 3.0}}, "trials_in_r²SCAN": [{"kick_eV": 16.03, "outcome": "the Si turned back", "after_fs": 120, "steps_calculated": 116, "highest_rise_of_the_group's_centre_Å": 2.28, "gained_by_changes_of_spin_state_eV": 0.03, "drift_of_the_total_energy_%_of_the_kick": 1.5}, {"kick_eV": 18.86, "outcome": "the Si turned back", "after_fs": 123, "steps_calculated": 164, "highest_rise_of_the_group's_centre_Å": 2.68, "gained_by_changes_of_spin_state_eV": 0.01, "drift_of_the_total_energy_%_of_the_kick": 0.8}, {"kick_eV": 19.9, "outcome": "SiH₂(NH) leaves", "after_fs": 423, "steps_calculated": 553, "highest_rise_of_the_group's_centre_Å": 4.56, "binding_that_remains_eV": 0.05, "spare_eV": 0.12, "gained_by_changes_of_spin_state_eV": 0.05, "drift_of_the_total_energy_%_of_the_kick": 3.1}, {"kick_eV": 20.45, "outcome": "Si(NH) leaves", "kicked_atoms_that_the_Si_left_behind": ["H"], "after_fs": 194, "steps_calculated": 323, "highest_rise_of_the_group's_centre_Å": 4.22, "kinetic_energy_along_the_normal_eV": 0.81, "binding_that_remains_eV": 0.05, "spare_eV": 0.73, "gained_by_changes_of_spin_state_eV": 0.03, "drift_of_the_total_energy_%_of_the_kick": 0.9}, {"kick_eV": 23.57, "outcome": "SiH leaves", "after_fs": 58, "steps_calculated": 68, "highest_rise_of_the_group's_centre_Å": 4.48, "kinetic_energy_along_the_normal_eV": 5.41, "binding_that_remains_eV": 0.15, "spare_eV": 5.22, "gained_by_changes_of_spin_state_eV": 0.31, "drift_of_the_total_energy_%_of_the_kick": 0.3}], "the_slowest_flight_that_left": {"about": "In r²SCAN, after the kick of 19.9 eV. The rise, the kinetic energy and the pull are along the normal, for the centre of mass of the kicked atoms with any ligands that hung on them, less any that have broken away. Their moment is that within the PAW spheres, which hold only part of it.", "columns": ["fs", "rise_Å", "kinetic_energy_eV", "the_cell's_potential_energy_eV", "pull_back_eV_per_Å", "moment_μB"], "rows": [[4.74, 0.53, 17.46, 2.39, 7.59, 0.0], [9.6, 1.02, 13.16, 6.11, 9.47, 0.0], [15.49, 1.52, 8.66, 9.65, 7.82], [23.19, 2.03, 4.83, 11.84, 7.27, 0.33], [34.41, 2.51, 1.48, 13.3, 5.45, 0.09], [196.7, 3.0, 0.44, 14.75, -1.66, 0.0], [225.44, 3.51, 0.11, 14.23, 2.19, 0.0], [270.78, 4.0, 0.23, 14.6, -2.31, 0.0], [409.26, 4.5, 0.03, 15.23, -3.61, 0.0]], "hardest_pull_eV_per_Å": 9.52, "at_a_rise_of_Å": 1.17, "as_SiH₂(NH)_comes_clear": {"angle_from_the_normal_deg": 59, "kinetic_energy_of_its_sideways_motion_eV": 0.6, "kinetic_energy_of_its_rotation_and_vibration_eV": 1.98, "kinetic_energy_of_the_slab_eV": 3.46, "largest_move_of_an_atom_of_the_slab_Å": 1.04}}, "tests_of_the_method": {"The frozen removal energy in r²SCAN on a shifted 2×2 mesh": {"eV": 13.25, "difference_eV": 0.0, "difference_%": 0.0}}, "structure": {"about": "In Å, with atoms counted from 0.", "cell": [[13.158, 0.0, 0.0], [-6.579, 11.395, 0.0], [0.0, 0.0, 22.2]], "symbols": ["Si", "Si", "Si", "Si", "Si", "Si", "Si", "Si", "Si", "N", "N", "N", "N", "N", "N", "N", "N", "N", "N", "N", "N", "Si", "Si", "Si", "Si", "Si", "Si", "Si", "Si", "Si", "N", "N", "N", "N", "N", "N", "N", "N", "N", "N", "N", "N", "Si", "Si", "Si", "Si", "Si", "Si", "Si", "Si", "Si", "N", "N", "N", "N", "N", "N", "N", "N", "N", "N", "N", "N", "Si", "Si", "Si", "Si", "Si", "Si", "Si", "Si", "Si", "N", "N", "N", "N", "N", "N", "N", "N", "N", "N", "N", "N", "Si", "Si", "Si", "Si", "Si", "Si", "Si", "Si", "Si", "N", "N", "N", "N", "N", "N", "N", "N", "N", "N", "N", "N", "H", "H", "H", "H", "H", "H", "H", "H", "H", "H", "H", "H", "H", "H", "H", "H", "H", "H", "H", "H", "H", "H", "H", "H", "H", "H", "H", "H", "H", "H", "H", "H", "H", "H", "H", "H"], "positions": [[1.52, 2.207, 3.197], [1.52, 9.804, 3.197], [8.099, 6.006, 3.197], [3.908, 4.011, 3.197], [10.487, 0.212, 3.197], [-2.672, 7.809, 3.197], [1.152, 5.177, 3.197], [7.731, 1.378, 3.197], [7.731, 8.975, 3.197], [2.193, 3.798, 3.197], [8.772, 0.0, 3.197], [-4.386, 7.597, 3.197], [-0.203, 9.989, 3.197], [6.376, 6.19, 3.197], [-0.203, 2.392, 3.197], [4.609, 2.426, 3.197], [4.609, 10.023, 3.197], [-1.97, 6.225, 3.197], [-4.406, 10.375, 3.197], [2.173, 6.577, 3.197], [8.752, 2.779, 3.197], [5.059, 1.591, 4.649], [5.059, 9.188, 4.649], [-1.52, 5.39, 4.649], [-3.908, 11.183, 4.649], [2.672, 7.384, 4.649], [9.251, 3.586, 4.649], [-1.152, 10.017, 4.649], [5.427, 6.218, 4.649], [-1.152, 2.42, 4.649], [4.386, 0.0, 4.649], [4.386, 7.597, 4.649], [-2.193, 3.798, 4.649], [0.203, 5.205, 4.649], [6.782, 1.406, 4.649], [6.782, 9.003, 4.649], [1.97, 1.372, 4.649], [1.97, 8.969, 4.649], [8.549, 5.171, 4.649], [4.406, 4.818, 4.649], [10.985, 1.02, 4.649], [-2.173, 8.617, 4.649], [1.509, 2.212, 6.094], [1.509, 9.808, 6.094], [8.088, 6.01, 6.094], [3.909, 4.0, 6.094], [10.488, 0.201, 6.094], [-2.67, 7.799, 6.094], [1.16, 5.184, 6.094], [7.739, 1.386, 6.094], [7.74, 8.983, 6.094], [2.193, 3.798, 6.11], [8.772, 0.0, 6.11], [-4.386, 7.597, 6.11], [-0.219, 9.989, 6.103], [6.36, 6.19, 6.103], [-0.219, 2.392, 6.103], [4.617, 2.413, 6.103], [4.617, 10.01, 6.103], [-1.962, 6.211, 6.103], [-4.398, 10.389, 6.103], [2.181, 6.59, 6.103], [8.76, 2.792, 6.103], [5.077, 1.591, 7.568], [5.077, 9.187, 7.568], [-1.502, 5.389, 7.568], [-3.916, 11.199, 7.568], [2.663, 7.4, 7.568], [9.242, 3.602, 7.568], [-1.161, 10.002, 7.568], [5.418, 6.204, 7.568], [-1.162, 2.405, 7.568], [4.386, 0.0, 7.684], [4.386, 7.597, 7.683], [-2.193, 3.799, 7.683], [0.213, 5.185, 7.533], [6.792, 1.387, 7.533], [6.792, 8.984, 7.533], [1.982, 1.391, 7.533], [1.981, 8.987, 7.534], [8.561, 5.189, 7.534], [4.384, 4.82, 7.533], [10.963, 1.021, 7.534], [-2.195, 8.618, 7.533], [1.561, 2.196, 9.008], [1.561, 9.793, 9.008], [8.141, 5.995, 9.008], [3.896, 4.053, 9.008], [10.475, 0.254, 9.008], [-2.682, 7.851, 9.008], [1.121, 5.147, 9.008], [7.7, 1.349, 9.008], [7.7, 8.945, 9.008], [2.193, 3.798, 9.158], [8.772, 0.0, 9.158], [-4.386, 7.597, 9.158], [-0.144, 9.959, 8.951], [6.435, 6.161, 8.951], [-0.144, 2.361, 8.951], [4.606, 2.493, 8.951], [4.605, 10.089, 8.951], [-1.973, 6.291, 8.951], [-4.463, 10.34, 8.951], [2.117, 6.541, 8.951], [8.695, 2.743, 8.951], [4.546, 1.866, 2.36], [4.546, 9.463, 2.36], [-2.033, 5.664, 2.36], [-3.89, 10.602, 2.359], [2.69, 6.803, 2.359], [9.268, 3.005, 2.359], [-0.657, 10.323, 2.36], [5.922, 6.525, 2.36], [-0.657, 2.727, 2.36], [1.971, 1.461, 2.0], [1.971, 9.058, 2.0], [8.55, 5.26, 2.0], [4.328, 4.775, 2.0], [10.907, 0.976, 2.0], [-2.251, 8.573, 2.0], [0.28, 5.159, 2.0], [6.859, 1.361, 2.0], [6.859, 8.958, 2.0], [4.555, 1.936, 9.798], [4.554, 9.532, 9.798], [-2.021, 5.735, 9.799], [-3.956, 10.576, 9.799], [2.623, 6.777, 9.799], [9.2, 2.981, 9.799], [-0.602, 10.281, 9.798], [5.978, 6.485, 9.797], [-0.602, 2.68, 9.799], [2.006, 1.397, 10.168], [2.006, 8.995, 10.168], [8.585, 5.196, 10.168], [4.365, 4.838, 10.168], [10.945, 1.039, 10.168], [-2.213, 8.636, 10.168], [0.207, 5.161, 10.168], [6.785, 1.363, 10.168], [6.786, 8.959, 10.168]], "held_atoms": [0, 1, 2, 3, 4, 5, 6, 7, 8, 9, 10, 11, 12, 13, 14, 15, 16, 17, 18, 19, 20, 21, 22, 23, 24, 25, 26, 27, 28, 29, 30, 31, 32, 33, 34, 35, 36, 37, 38, 39, 40, 41, 105, 106, 107, 108, 109, 110, 111, 112, 113, 114, 115, 116, 117, 118, 119, 120, 121, 122], "kicked_atoms": [84, 132], "direction_of_the_kick": [0, 0, 1], "moves_of_over_0.2_Å_by_the_end_of_the_trial_at_19.9_eV": {"Si 71": [-0.35, 0.07, -0.33], "N 75": [-0.07, -0.23, 0.07], "N 81": [-0.15, -0.06, 0.12], "Si 84": [-0.23, 7.19, 4.58], "Si 87": [-0.06, -0.07, 0.27], "Si 90": [0.21, -0.11, -0.2], "N 93": [0.0, 0.06, 0.31], "N 98": [1.15, 5.97, 5.63], "N 99": [0.08, 0.0, 0.19], "N 102": [0.24, -0.09, -0.04], "N 103": [-0.21, 0.02, -0.03], "H 123": [0.42, -0.02, 0.13], "H 124": [0.95, 0.4, -0.16], "H 127": [-0.5, 0.07, 0.07], "H 128": [0.3, -0.28, -0.12], "H 129": [-0.02, 0.23, -0.03], "H 131": [1.09, 4.82, 4.92], "H 132": [0.58, 8.78, 3.94], "H 135": [0.22, -0.08, 0.15], "H 138": [0.02, 4.83, 2.68], "H 140": [0.18, 0.25, 0.01]}}, "run_times": ["r²SCAN relaxation in VASP (141 atoms): 366 s on 32 vCPUs (AMD EPYC).", "single point in VASP (r²SCAN), 7 runs (136 to 141 atoms): 72 to 657 s each on 32 vCPUs (AMD EPYC, Intel Xeon).", "single points of a free atom or molecule in VASP, in several spin states (r²SCAN), 4 runs (2 to 5 atoms): 35 to 107 s each on 16 vCPUs (AMD EPYC, Intel Xeon).", "a leg of a r²SCAN trajectory in VASP, 20 runs (141 atoms): 1,682 to 4,695 s each on 32 vCPUs (AMD EPYC, Intel Xeon).", "single points in VASP (r²SCAN, r²SCAN+rVV10, PBEsol, RPBE), 2 runs (139 to 141 atoms): 128 to 284 s each on 32 vCPUs (AMD EPYC).", "single points of a free atom or molecule in VASP, in several spin states (r²SCAN, r²SCAN+rVV10, PBEsol, RPBE) (2 atoms): 40 s on 16 vCPUs (AMD EPYC).", "r²SCAN single point in VASP, with Bader's charges by critic2 (141 atoms): 102 s on 32 vCPUs (AMD EPYC).", "single points in VASP (r²SCAN, HSE06), 2 runs (139 to 141 atoms): 463 to 1,431 s each on 32 vCPUs (AMD EPYC, Intel Xeon).", "single points of a free atom or molecule in VASP, in several spin states (r²SCAN, HSE06) (2 atoms): 69 s on 16 vCPUs (AMD EPYC)."]}